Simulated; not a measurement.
{"property": "core-level binding energies and their shifts (XPS)", "surface": "amorphous Al₂O₃ with 7.2 F per nm²", "species": "W(CO)6 (hexacarbonyltungsten), adsorbed whole. 1 of its O is bonded to 1 Al of the surface.", "structure_from": "r²SCAN+rVV10 in our DFT code relaxed it, after a search with a learned potential. It's the lowest structure found in which the adsorbate stays whole, and its reactions, which may lead lower, weren't searched for. In that functional it lies at -0.97 eV from the clean slab and the free adsorbate.", "series": ["Core levels after adsorption of compounds of W on amorphous Al₂O₃ with 7.2 F per nm², changing the ligands"], "slab": "The slab was cut from a glass that the learned potential PET-MAD-S 1.6 quenched from the melt, and that r²SCAN+rVV10 relaxed to zero stress. Its lower part is held, and carries three split water molecules. That potential placed the water, and annealed the slab, and r²SCAN+rVV10 then chose among several forms. The top's F atoms took the places of the hydroxyls from four split water molecules. Here its cell has 36 Al, 59 O, 8 F, 6 H, W and 6 C in all, on 1.11 nm², which makes 0.90 of the added species per nm². This is one patch of 1.1 nm² of one glass, whose sites differ from each other and from other patches'. The clean face is metastable, as a rearranged form of a slab of 103 atoms lies about 1.2 eV lower in r²SCAN+rVV10.", "definition": "A binding energy is the energy that takes one electron out of that atom's core shell, with the other electrons relaxed and the nuclei held, as in the main line of an X-ray photoelectron spectrum (XPS). It counts from the clean face's vacuum level, with the substrate's own lines held where they are on the clean face, as spectra are aligned in practice. A measured spectrum counts from the sample's Fermi level, and so lies several eV lower, so it's the distances between the lines here, the substrate's included, that compare with one. A shift is this line less the other, so that a positive one is a higher binding energy. Its initial-state part is the change in the depth of the shell's Kohn–Sham level without a hole, and its final-state part is the rest, which is negative where the hole is better screened. Satellites, multiplets and vibrations are left out.", "method": "Plane-wave PAW DFT in VASP 6.6.1, in r²SCAN, HSE06 and PBEsol, all on that one structure, with a cutoff of 450 eV, real-space projectors, Gaussian smearing of 0.05 eV, the Γ point, and the Coulomb kernel cut off across the vacuum. The PAW files are Al_GW, O, F, H, W_sv_GW and C. Each energy is the difference of two self-consistent total energies, with and without the hole (ΔSCF). The hole is spherical and has no spin, and the rest of the core is frozen. The runs have no spin. The electron leaves the slab. Our own classical correction turns the thin slab, with a hole in every cell, into a thick solid with one hole. It treats the hole as a charge in a layered dielectric (after Komsa and Pasquarello, Phys. Rev. Lett. 110, 095505, 2013), whose permittivity is the slab's own answer to a field in r²SCAN. With a hole the bands' fillings are held, with few or no empty bands, so VASP's warnings of too few bands and of their order are expected. The energy is minimised until a step gains under 3 meV, or for at most 16 steps (twice, if those still gain over 30), in PBEsol from the ground state's orbitals, and then in each other functional from the last one's. That aims at the state which grows out of the ground state, though where the hole pulls an empty level down, electrons can drift into it. Charges are Bader's, from critic2, and count the hole's own. They're only a rough guide to a shift, since a hole makes its atom's basin swell, and the border between two atoms of one element moves easily. So a species' gain of Bader electrons overstates what the hole draws from the slab, most of all where its atom is bonded to the surface. A bond here is a distance within about 0.4 Å of the sum of two covalent radii.", "scale": "The calculation gives only differences, so each functional is made to match one measured line of each element, which no shift depends on: W 4f7/2 at 31.4 eV from the Fermi level in tungsten (as given by the X-Ray Data Booklet), with HSE06 made to match r²SCAN on a smaller cell of it; O 1s at 539.9 eV in H2O gas (as given by Ozaki et al., 2016); C 1s at 290.84 eV in CH4 gas (as given by Wang and Chong, 2025); Al 2p3/2 at 72.7 eV from the Fermi level in aluminium (as given by Preobrajenski et al., 2021), with HSE06 made to match r²SCAN on AlCl3 gas instead. ", "known_errors": "Our lab check was on OH, water and small molecules on oxides, half of them on TiO₂. r²SCAN missed 14 measured shifts between two lines of one element in one sample by 0.30 eV on average, or 11% of their mean size (HSE06 by 0.31 eV and PBEsol by 0.29 eV), and by 1.1 at most, and had the right sign in 14 of the 14 of 0.2 eV or more. It missed 4 distances between lines of unlike elements by 0.34 eV on average, or 0.16% (HSE06 by 0.26 eV and PBEsol by 0.53 eV), and by 0.5 at most. That met our own marks. It had no case like this one, with such a species on this sort of substrate, so these values' errors may be larger. A transition metal's own line in a compound is less sure: r²SCAN missed 6 measured shifts of Ti, Cr, Fe and Co between gases by 0.45 eV on average, or 18% (HSE06 by 0.30 eV). The scale of W and Al is set in a metallic crystal, and carries over to other materials less well. On such scales r²SCAN's binding energies of gases were off from measurements by -0.1 to +0.1 eV for Sn, -1.2 to -0.3 eV for Ti, -1.1 to -0.3 eV for Cr, +0.3 to +0.4 eV for Fe and +0.2 to +0.9 eV for Co (at most 0.3%), and no other element was tested. A distance between such a line and another element's has that error too, and shifts between like compounds should be surer. On the molecules by which we chose the PAW files, r²SCAN's shifts differed on average from those of all-electron PySCF, whose whole core relaxes, by 0.07 eV for W (1%; 4 molecules; 0.03 eV in the final-state part alone), 0.03 eV for O (2%; 8 molecules; 0.05 eV in the final-state part alone), 0.05 eV for C (1%; 10 molecules; 0.03 eV in the final-state part alone) and 0.15 eV for Al (6%; 6 molecules; 0.09 eV in the final-state part alone). In tests on a few insulators and semiconductors, a line moved by 0.03 eV on average and 0.16 at most with the holes twice as far apart, at the same coverage (21 holes, in PBEsol); by 0.03 eV on average and 0.10 at most with a thicker slab (9 holes, in PBEsol); by 0.01 eV on average and 0.08 at most with a finer k-mesh (15 holes, in PBEsol); by 0.03 eV on average and 0.13 at most with a cutoff of 600 eV and exact projectors (9 holes, in r²SCAN). Between our thin slabs of one compound, the distance of the substrate's own lines from each other varies by up to about 0.4 eV (0.7 in SrTiO₃). No shift of a surface species from a free molecule was checked against measurements, and such a one also has the error of the face's vacuum level. The lines are for this coverage, and include the field of the species in the other cells. In three PBEsol tests outside metals, a quarter of the coverage moved a line by 0.14 to 0.37 eV, or 14 to 27% of the species' change to the vacuum level. A line also depends on its structure: bonds 0.02 Å shorter moved one molecule's Hf 4f by 0.22 eV.", "substrate": {"about": "Its own lines are of a hole on one atom near the clean slab's middle, which is only 5 Å under its outermost atoms, moved by their initial-state shifts to the mean of that element's atoms there.", "binding_energy_eV": {"Al 2p3/2": {"r²SCAN": 81.18, "HSE06": 81.2, "PBEsol": 80.92}, "O 1s": {"r²SCAN": 537.72, "HSE06": 537.72, "PBEsol": 537.74}}, "standard_deviation_of_those_atoms'_levels_in_r²SCAN_eV": {"Al": 0.41, "O": 0.36}, "electronic_permittivity_in_the_slab's_middle_in_r²SCAN": 2.7, "change_of_the_vacuum_level_from_the_clean_face's_in_r²SCAN_eV": -0.91}, "lines": [{"line": "W 4f7/2", "atom": "W1", "which_is": "W in W(CO)6, bonded to 6 C", "atoms_like_it_with_itself": 1, "bond_lengths_ang": {"C": [1.99, 2.04, 2.05, 2.06, 2.07, 2.08]}, "height_over_the_clean_face's_outermost_heavy_atom_ang": 2.0, "binding_energy_eV": {"r²SCAN": 38.56, "HSE06": 38.3, "PBEsol": 38.45}, "in_r²SCAN": {"bader_charge_without_and_with_the_hole_e": [1.58, 1.33], "species'_gain_of_bader_electrons_with_the_hole": 0.05, "correction_for_the_hole's_images_already_included_eV": 3.26}}, {"line": "O 1s", "atom": "O2", "which_is": "O in W(CO)6, bonded to C, and to Al of the surface", "atoms_like_it_with_itself": 1, "bond_lengths_ang": {"C": [1.17], "surface Al": [2.05]}, "height_over_the_clean_face's_outermost_heavy_atom_ang": 0.1, "binding_energy_eV": {"r²SCAN": 540.36, "HSE06": 540.32, "PBEsol": 540.32}, "shifts": [{"from": "the substrate's own line", "eV": {"r²SCAN": 2.64, "HSE06": 2.6, "PBEsol": 2.58}, "initial-state_part_in_r²SCAN_eV": 3.01, "final-state_part_in_r²SCAN_eV": -0.37}], "in_r²SCAN": {"bader_charge_without_and_with_the_hole_e": [-1.26, -0.77], "species'_gain_of_bader_electrons_with_the_hole": 0.06, "correction_for_the_hole's_images_already_included_eV": 3.21}}, {"line": "C 1s", "atom": "C3", "which_is": "C in W(CO)6, bonded to O and W", "atoms_like_it_with_itself": 6, "bond_lengths_ang": {"O": [1.14], "W": [2.04]}, "height_over_the_clean_face's_outermost_heavy_atom_ang": 3.3, "binding_energy_eV": {"r²SCAN": 293.77, "HSE06": 294.13, "PBEsol": 293.7}, "in_r²SCAN": {"bader_charge_without_and_with_the_hole_e": [0.88, 0.34], "species'_gain_of_bader_electrons_with_the_hole": 0.06, "range_of_the_like_atoms'_initial-state_shifts_from_this_one_eV": [-0.05, 0.5], "correction_for_the_hole's_images_already_included_eV": 3.28}}, {"line": "O 1s", "atom": "O4", "which_is": "O in W(CO)6, bonded to C", "atoms_like_it_with_itself": 5, "bond_lengths_ang": {"C": [1.14]}, "height_over_the_clean_face's_outermost_heavy_atom_ang": 4.1, "binding_energy_eV": {"r²SCAN": 540.09, "HSE06": 540.1, "PBEsol": 540.04}, "shifts": [{"from": "the substrate's own line", "eV": {"r²SCAN": 2.37, "HSE06": 2.38, "PBEsol": 2.3}, "initial-state_part_in_r²SCAN_eV": 2.54, "final-state_part_in_r²SCAN_eV": -0.17}], "in_r²SCAN": {"bader_charge_without_and_with_the_hole_e": [-1.12, -0.67], "species'_gain_of_bader_electrons_with_the_hole": 0.05, "range_of_the_like_atoms'_initial-state_shifts_from_this_one_eV": [-0.05, 0.33], "correction_for_the_hole's_images_already_included_eV": 3.31}}, {"line": "Al 2p3/2", "atom": "Al5", "which_is": "surface Al bonded to F and 4 O, and to O of the species", "atoms_like_it_with_itself": 1, "bond_lengths_ang": {"F": [1.81], "O": [1.82, 1.88, 1.92, 2.02], "species O": [2.05]}, "height_over_the_clean_face's_outermost_heavy_atom_ang": -1.8, "binding_energy_eV": {"r²SCAN": 81.94, "HSE06": 81.93, "PBEsol": 81.6}, "shifts": [{"from": "the substrate's own line", "eV": {"r²SCAN": 0.76, "HSE06": 0.73, "PBEsol": 0.68}, "initial-state_part_in_r²SCAN_eV": 0.73, "final-state_part_in_r²SCAN_eV": 0.03}], "in_r²SCAN": {"bader_charge_without_and_with_the_hole_e": [2.53, 3.0], "correction_for_the_hole's_images_already_included_eV": 2.96}}], "agreement_of_the_functionals": {"shifts_whose_sign_they_agree_on": 3, "shifts_whose_sign_they_disagree_on": 0, "their_mean_span": "0.07 eV, or 4% of the shifts' mean size"}, "clean_face's_top_atoms'_binding_energies_in_r²SCAN_eV": ["Al bonded to 2 F and 2 O, 1.0 Å deep: 81.18", "Al bonded to 2 F and 2 O, 2.4 Å deep: 81.94", "O bonded to 3 Al, 2.1 Å deep: 537.58", "O bonded to 3 Al, 2.3 Å deep: 538.76", "Al bonded to 2 F and 3 O, 1.5 Å deep: 81.08", "Al bonded to F and 4 O, 2.0 Å deep: 82.10", "Al bonded to 4 O and 2 F, 2.7 Å deep: 81.97", "Al bonded to 4 O, 2.9 Å deep: 80.53", "Al bonded to 4 O, 2.7 Å deep: 81.53"], "structure": {"about": "In Å, with z along the outward normal. The atoms with lines are numbered, and the rest of the species and the slab's nearest atoms follow.", "cell_ang": [[10.363, 0.0, 0.0], [-0.074, 10.699, 0.0], [0.0, 0.0, 26.0]], "atoms": ["W1 0.00 0.00 0.00", "O2 1.54 -1.99 -1.90", "C3 -0.07 -1.57 1.30", "O4 -0.11 -2.44 2.04", "Al5 2.12 -2.19 -3.85", "C 1.84 0.61 0.71", "O 2.86 0.94 1.08", "C 0.96 -1.20 -1.25", "C -0.96 1.11 1.47", "O -1.48 1.69 2.30", "C 0.00 1.71 -1.17", "O -0.02 2.71 -1.71", "C -1.81 -0.52 -0.82", "O -2.80 -0.80 -1.31", "F 3.46 -1.10 -3.29", "O 0.62 -3.18 -4.16", "O 3.16 -3.74 -3.74", "O 0.93 -0.77 -4.35", "O 3.06 -1.93 -5.62", "Al -0.41 -1.88 -4.78", "Al 4.42 -0.88 -4.80", "Al 4.00 -3.56 -5.43", "F 2.78 -8.66 -2.41", "Al 1.08 -4.67 -4.95", "Al 2.36 -7.44 -3.48", "F -1.29 -6.82 -4.10", "F -2.11 1.42 -3.44", "O 1.05 2.16 -4.47", "O -2.07 -1.32 -4.30", "Al 1.51 0.66 -5.20", "O 1.27 -6.15 -4.08", "O 2.50 -4.59 -6.04", "F -4.49 0.04 -3.99", "Al -2.79 0.29 -4.42", "F 2.73 -6.06 -2.01", "O 5.37 -2.40 -4.68", "O 3.29 0.68 -5.21", "Al 3.85 -5.21 -3.00"]}, "run_times": ["the ground state of a slab in VASP, in PBEsol and then r²SCAN and then HSE06, with its answer to a field (116 atoms): 1,855 s on 16 vCPUs (AMD EPYC).", "a core hole of a slab in VASP, in PBEsol and then r²SCAN and then HSE06, 5 runs (116 atoms): 542 to 1,200 s each on 16 vCPUs (AMD EPYC, Intel Xeon)."]}